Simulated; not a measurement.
{"formula": "CsRb2I3", "space_group": "P-3m1", "property": "Bader charges", "method": {"name": "r²SCAN+rVV10, with Bader's analysis of the density", "program": "our DFT code", "known_error": "In our tests on over 100 crystals, our DFT code's and VASP's mean charges of an element differed by 0.01 e in the median, and by about 0.3 e at most, in perchlorates, where our DFT code's match a calculation with all the electrons."}, "notes": ["A Bader charge is not an oxidation state: in a salt it's usually smaller, and in an alloy it also counts how the atoms share the space.", "Our own script averages the atoms' charges, and gives any maximum of the density on a bond between two like atoms of a non-metal or metalloid to those atoms.", "The values leave out spin–orbit coupling.", "The remaining notes are on the crystal's structure and ground state.", "The gap of a halide in r²SCAN+rVV10 is typically 25 to 35% too narrow, by our tests.", "With spin–orbit coupling a gap in r²SCAN+rVV10 is usually too narrow, so it needn't be nearer the real one than the gap without."], "structure": {"cell": {"a": 5.24, "c": 12.91}, "sites": [["Cs", "1a", 0, 0, 0], ["Rb", "2d", "1/3", "2/3", 0.3399], ["I", "1b", 0, 0, 0.5], ["I", "2d", "1/3", "2/3", 0.82]], "relaxed_in": "r²SCAN+rVV10", "starting_structure": "a calculated one from the Open Quantum Materials Database"}, "values": {"mean_charges_e": {"Cs": 0.81, "Rb": 0.83, "I": -0.82}, "mean_basin_volumes_Å3": {"Cs": 42.0, "Rb": 31.1, "I": 64.4}}, "ground_state": {"method": "r²SCAN+rVV10", "program": "our DFT code", "energy_above_hull_meV_per_atom": 15, "magnetic_order": "none"}, "notes_on_the_results": {"notes": ["The basins leave out 3% of the cell, where the density is under 0.001 electrons per bohr³."]}, "run_times": {"this_property": ["Our DFT code, r²SCAN+rVV10 single point with Bader charges (6 atoms, 144 k-points): 19 s on 4 vCPUs (Intel Xeon)."]}}